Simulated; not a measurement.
{"formula": "Cu2CrO4", "space_group": "Fd-3m", "property": "band gap", "method": {"name": "HSE06, without phonons or spin–orbit coupling", "program": "The DFT code, with its own PAW data", "known_error": "In our tests on 44 magnetic insulators of 3d metals, HSE06 missed the measured gap, mostly an edge of absorption, by 0.7 eV on average, and was usually too wide."}, "notes": ["HSE06 can hold up moments and open a false gap in a compound that is really a metal, as many with one d electron or a mixed valence are.", "The remaining notes are on the crystal's structure and ground state.", "r²SCAN binds monovalent Cu in oxides too weakly against divalent Cu and the metal, by about 0.1 eV for each Cu atom in our test against measurement. So it makes Cu₂O unstable against CuO and Cu, though the real one is stable.", "r²SCAN+U can choose the wrong magnetic order, or give one to a crystal that really has none."], "caution": "The crystal's structure or ground state is in some doubt; see the notes after the results.", "structure": {"origin_choice": 2, "cell": {"a": 8.25}, "sites": [["Cu", "16c", 0, 0, 0], ["Cr", "8b", 0.375, 0.375, 0.375], ["O", "32e", 0.2507, 0.2507, 0.2507]], "relaxed_in": "r²SCAN+U (U = 1 eV on Cr)", "starting_structure": "a calculated one from the Open Quantum Materials Database"}, "values": {"band_gap_eV": 1.13, "gap_type": null, "least_direct_gap_eV": null, "sizes_of_the_largest_moments_within_atomic_spheres_μB": {"Cr": 1.64, "Cu": 0.77}}, "ground_state": {"method": "r²SCAN+U", "program": "dft", "energy_above_hull_meV_per_atom": 125, "band_gap_eV": 0.0, "magnetic_order": "ferrimagnetic"}, "notes_on_the_results": {"notes": ["The band edges were sought over the whole zone, but the least direct gap wasn't.", "HSE06's state is the lowest that the DFT code found in a search among other orbitals, spin states and valences, in the ground state's cell and magnetic order.", "It lies 115 meV per atom below the state that HSE06 reaches without a search, which has no gap.", "Its electrons have less symmetry than the structure, which wasn't relaxed in that state.", "A distortion would probably widen the gap.", "The DFT code warns that a still lower state of the electrons may exist.", "The search can miss a lower state, and doesn't try orders of the charges or orbitals that need a larger cell.", "The gap is from a k-mesh of 125 points, and changes by under 1% on one of 343.", "The structure was relaxed as a metal's, since r²SCAN+U leaves it no gap.", "The remaining notes are on the crystal's structure and ground state.", "The crystal comes out as a metal with its U, which suits insulators: a U favours moments, and an order of charges or orbitals that would open a gap can be missed."]}, "run_times": {"this_property": ["HSE06 single point (14 atoms, 5×5×5 k-mesh, spin-polarised): 4.4 min on 16 vCPUs (Intel Xeon).", "HSE06 search for a lower state of the electrons (14 atoms, 5×5×5 k-mesh, spin-polarised): 57 min on 16 vCPUs (Intel Xeon).", "HSE06 single point with a search for the band edges (14 atoms, 5×5×5 k-mesh, spin-polarised): 24 s on 16 vCPUs (Intel Xeon).", "HSE06 single point with a search for the band edges, on a denser k-mesh (14 atoms, 7×7×7 k-mesh, spin-polarised): 81 s on 16 vCPUs (Intel Xeon).", "Together these used 17 vCPU-hours."]}}